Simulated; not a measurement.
{"material": "TiN(001) on Re-ended ReB₂(0001) (rhenium diboride structure)", "family": "metal films on borides", "design": {"metal": "TiN(001)", "substrate": "ReB2(0001):Re"}, "interface": "TiN(001) on Re-ended ReB₂(0001) (rhenium diboride structure)", "metal_structure": "rock salt", "model": "A clean film on a clean face, at 0 K. It is strained to a common cell with at least six of its atoms to a layer, and never to a smaller one or a multiple of that, even where the two lattices match, so it usually meets the face at many different sites. The work of adhesion is the work to part them, or twice the metal's surface energy if that is less. The contact angle follows from it by the Young–Dupré equation.", "method": "r²SCAN+rVV10 with PAW at 450 eV, in the DFT code. The learned potential PET-MAD searched for the face's reconstruction and the film's placing, and DFT relaxed the lowest that it found, with the ceramic's lower half held and the film's outer layers rigid. There is no dipole correction. Each material's crystal and surface energy, and an insulator's band edges, were calculated once beforehand, and aren't among this design's timed runs.", "check_against_measurements": {"summary": "The work of adhesion was compared with published wetting, mostly read at second hand (Samsonov 1973, Passerone 2006 and 2007, and others). Nearly all is of liquid drops, whose works were divided by 0.78, the median ratio of the liquids' measured tensions to the calculated surface energies. On 18 pairs, changes were 1.21 J/m² off, against 1.36 for predicting none. All 18 were calculated to wet fully, though 13 were measured at over 90°, perhaps on oxidised faces. Each value is then twice the metal's surface energy, whatever the substrate. With one disputed pair, Cu on TiB₂, the method is no better than predicting no change. The height is unchecked. Those pairs are all on TiB₂, ZrB₂ and HfB₂, so the other borides are unchecked, as are films of Sb, Bi and compounds.", "properties": {"work of adhesion": {"bar": "missed, with an error in a change of 1.21 J/m² where at most 0.45 was allowed, and 55% of signs right where 80% were needed", "least_change_taken_as_resolved": "1.3 J/m²"}}}, "warnings": ["This face's ending names its highest atoms, or an ionic crystal's highest cation, which needn't make up its whole outer plane.", "The film is perfectly ordered, and none of its elements is let gather at a face. Its contact angle is only formal."], "work_of_adhesion_J_per_m2": 2.75, "work_to_part_J_per_m2": 2.75, "work_to_part_before_sides_relax_J_per_m2": 3.61, "work_to_part_by_PET_MAD_J_per_m2": 2.51, "given_back_as_sides_relax_J_per_m2": {"film": 0.41, "ceramic": 0.45}, "contact_angle_degrees": 57, "metal_surface_energy_J_per_m2": 1.78, "ceramic_surface_energy_mean_of_both_faces_J_per_m2": 4.27, "first_layer_above_highest_ceramic_atom_angstrom": 2.2, "first_layer_to_nearest_ceramic_atom": {"N–Re": {"least_angstrom": 2.21, "mean_angstrom": 2.39, "film_atoms": 10, "film_atoms_near_the_least": 10, "near_means_within_angstrom": 0.35}, "N–B": {"least_angstrom": 3.83, "mean_angstrom": 3.93, "film_atoms": 10, "film_atoms_near_the_least": 10, "near_means_within_angstrom": 0.35}, "Ti–Re": {"least_angstrom": 2.56, "mean_angstrom": 2.64, "film_atoms": 10, "film_atoms_near_the_least": 10, "near_means_within_angstrom": 0.35}, "Ti–B": {"least_angstrom": 3.7, "mean_angstrom": 3.84, "film_atoms": 10, "film_atoms_near_the_least": 10, "near_means_within_angstrom": 0.35}}, "in_the_top_angstrom_of_a_cell_of_the_bare_face": "1 Re", "area_angstrom2": 87.2, "film_principal_strains": [0.042, -0.0621], "angle_as_laid_between_film_shortest_in_plane_bond_and_face_shortest_repeat_degrees": 0.0, "k_mesh": [3, 3, 1], "crystals": ["ReB₂ is indexed in P63/mmc, with a = 2.897 Å, c = 7.457 Å, as DFT relaxed it. It started from the Crystallography Open Database's entry 2310090, which PET-MAD relaxed first."], "structure_relaxed_by_PET_MAD": {"cell_angstrom": [[-4.346, -7.527, 0.0], [7.243, -7.527, 0.0], [0.0, 0.0, 32.53]], "elements": ["Re", "Re", "Re", "Re", "Re", "Re", "Re", "Re", "Re", "Re", "Re", "Re", "B", "B", "B", "B", "B", "B", "B", "B", "B", "B", "B", "B", "B", "B", "B", "B", "B", "B", "B", "B", "B", "B", "B", "B", "Re", "Re", "Re", "Re", "Re", "Re", "Re", "Re", "Re", "Re", "Re", "Re", "B", "B", "B", "B", "B", "B", "B", "B", "B", "B", "B", "B", "B", "B", "B", "B", "B", "B", "B", "B", "B", "B", "B", "B", "Re", "Re", "Re", "Re", "Re", "Re", "Re", "Re", "Re", "Re", "Re", "Re", "B", "B", "B", "B", "B", "B", "B", "B", "B", "B", "B", "B", "B", "B", "B", "B", "B", "B", "B", "B", "B", "B", "B", "B", "Re", "Re", "Re", "Re", "Re", "Re", "Re", "Re", "Re", "Re", "Re", "Re", "B", "B", "B", "B", "B", "B", "B", "B", "B", "B", "B", "B", "B", "B", "B", "B", "B", "B", "B", "B", "B", "B", "B", "B", "Ti", "Ti", "Ti", "Ti", "Ti", "Ti", "Ti", "Ti", "Ti", "Ti", "N", "N", "N", "N", "N", "N", "N", "N", "N", "N", "Ti", "Ti", "Ti", "Ti", "Ti", "Ti", "Ti", "Ti", "Ti", "Ti", "N", "N", "N", "N", "N", "N", "N", "N", "N", "N", "Ti", "Ti", "Ti", "Ti", "Ti", "Ti", "Ti", "Ti", "Ti", "Ti", "N", "N", "N", "N", "N", "N", "N", "N", "N", "N", "Ti", "Ti", "Ti", "Ti", "Ti", "Ti", "Ti", "Ti", "Ti", "Ti", "N", "N", "N", "N", "N", "N", "N", "N", "N", "N"], "positions_angstrom": [[5.666, -8.51, 18.299], [4.441, -10.812, 18.172], [0.157, -3.452, 18.31], [2.888, -13.324, 18.408], [-1.493, -5.721, 18.336], [1.506, -5.992, 18.33], [-3.054, -8.371, 18.375], [-0.208, -8.265, 18.335], [2.806, -8.414, 18.164], [3.048, -3.38, 18.374], [1.587, -10.75, 18.309], [4.372, -5.942, 18.41], [4.293, -9.192, 16.766], [2.919, -11.707, 16.862], [-1.384, -4.17, 16.827], [5.803, -6.717, 16.92], [-2.924, -6.684, 16.92], [-0.039, -6.657, 16.876], [-0.02, -1.717, 16.888], [-1.518, -9.217, 16.908], [1.334, -9.169, 16.822], [1.558, -4.244, 16.904], [0.069, -11.731, 16.919], [2.927, -6.703, 16.844], [5.788, -8.372, 16.129], [4.354, -10.881, 16.065], [0.052, -3.363, 16.14], [2.888, -13.385, 16.18], [-1.46, -5.85, 16.14], [1.461, -5.866, 16.139], [-2.929, -8.366, 16.17], [-0.064, -8.349, 16.142], [2.87, -8.354, 16.055], [2.932, -3.362, 16.17], [1.447, -10.873, 16.132], [4.367, -5.863, 16.177], [4.342, -9.199, 14.584], [2.897, -11.716, 14.621], [-1.432, -4.186, 14.61], [5.798, -6.694, 14.647], [-2.906, -6.693, 14.65], [-0.01, -6.687, 14.634], [-0.001, -1.681, 14.635], [-1.467, -9.205, 14.647], [1.42, -9.197, 14.612], [1.471, -4.192, 14.641], [0.012, -11.718, 14.648], [2.903, -6.686, 14.617], [5.796, -8.365, 13.107], [4.346, -10.878, 13.097], [0.007, -3.349, 13.11], [2.896, -13.386, 13.118], [-1.454, -5.858, 13.112], [1.447, -5.857, 13.111], [-2.903, -8.365, 13.12], [-0.015, -8.363, 13.112], [2.888, -8.364, 13.096], [2.901, -3.348, 13.119], [1.447, -10.875, 13.11], [4.351, -5.857, 13.115], [4.344, -9.2, 12.379], [2.894, -11.713, 12.394], [-1.447, -4.185, 12.39], [5.795, -6.692, 12.403], [-2.9, -6.694, 12.406], [-0.004, -6.692, 12.399], [-0.0, -1.674, 12.4], [-1.455, -9.202, 12.405], [1.44, -9.201, 12.391], [1.451, -4.183, 12.402], [-0.001, -11.711, 12.404], [2.896, -6.689, 12.392], [5.794, -8.364, 10.878], [4.346, -10.873, 10.878], [0.0, -3.346, 10.878], [2.897, -13.382, 10.878], [-1.449, -5.855, 10.878], [1.449, -5.855, 10.878], [-2.897, -8.364, 10.878], [0.0, -8.364, 10.878], [2.897, -8.364, 10.878], [2.897, -3.346, 10.878], [1.449, -10.873, 10.878], [4.346, -5.855, 10.878], [4.346, -9.2, 9.368], [2.898, -11.709, 9.368], [-1.448, -4.182, 9.368], [5.795, -6.691, 9.368], [-2.897, -6.691, 9.368], [0.0, -6.691, 9.368], [0.0, -1.673, 9.368], [-1.448, -9.2, 9.368], [1.449, -9.2, 9.368], [1.449, -4.182, 9.368], [0.0, -11.709, 9.368], [2.898, -6.691, 9.368], [5.795, -8.364, 8.676], [4.346, -10.873, 8.676], [0.0, -3.346, 8.676], [2.898, -13.382, 8.676], [-1.448, -5.855, 8.676], [1.449, -5.855, 8.676], [-2.897, -8.364, 8.676], [0.0, -8.364, 8.676], [2.898, -8.364, 8.676], [2.898, -3.346, 8.676], [1.449, -10.873, 8.676], [4.346, -5.855, 8.676], [4.347, -9.201, 7.167], [2.898, -11.71, 7.167], [-1.448, -4.182, 7.167], [5.795, -6.692, 7.167], [-2.896, -6.692, 7.167], [0.001, -6.692, 7.167], [0.001, -1.673, 7.167], [-1.448, -9.201, 7.167], [1.45, -9.201, 7.167], [1.45, -4.182, 7.167], [0.001, -11.71, 7.167], [2.898, -6.692, 7.167], [4.347, -7.528, 5.5], [2.898, -10.037, 5.5], [-1.448, -2.51, 5.5], [1.45, -12.546, 5.5], [-2.896, -5.019, 5.5], [0.001, -5.019, 5.5], [-4.345, -7.528, 5.5], [-1.448, -7.528, 5.5], [1.45, -7.528, 5.5], [1.45, -2.51, 5.5], [0.001, -10.037, 5.5], [2.898, -5.019, 5.5], [2.898, -8.364, 5.547], [1.45, -10.874, 5.547], [4.347, -10.874, 5.547], [4.347, -5.856, 5.547], [2.898, -13.383, 5.547], [-1.448, -5.856, 5.547], [5.796, -8.364, 5.547], [-2.896, -8.364, 5.547], [0.001, -8.364, 5.547], [0.001, -3.346, 5.547], [2.898, -3.346, 5.547], [1.45, -5.856, 5.547], [0.184, -21.728, 20.64], [2.224, -17.813, 20.694], [5.066, -17.14, 20.644], [2.88, -20.915, 20.635], [5.557, -20.089, 20.643], [8.298, -19.467, 20.627], [3.572, -23.971, 20.683], [6.32, -23.006, 20.64], [1.781, -14.81, 20.626], [-0.567, -18.824, 20.634], [1.18, -19.894, 20.585], [3.456, -15.981, 20.618], [1.904, -22.862, 20.682], [3.857, -18.949, 20.703], [6.652, -18.308, 20.626], [5.102, -25.161, 20.576], [4.576, -21.938, 20.585], [7.284, -21.233, 20.654], [2.809, -13.056, 20.649], [0.67, -16.656, 20.582], [2.811, -13.01, 22.812], [0.627, -16.742, 22.8], [3.394, -16.006, 22.817], [1.203, -19.795, 22.791], [3.931, -19.012, 22.809], [6.706, -18.276, 22.819], [1.823, -22.801, 22.805], [4.55, -22.02, 22.796], [7.287, -21.276, 22.813], [5.128, -25.072, 22.796], [0.142, -21.677, 22.77], [2.277, -17.883, 22.78], [5.052, -17.141, 22.768], [2.878, -20.907, 22.764], [5.614, -20.137, 22.77], [8.376, -19.409, 22.758], [3.48, -23.929, 22.781], [6.206, -23.162, 22.745], [1.726, -14.877, 22.759], [-0.447, -18.653, 22.744], [0.126, -21.659, 24.918], [2.299, -17.896, 24.918], [5.051, -17.143, 24.918], [2.878, -20.907, 24.918], [5.631, -20.154, 24.918], [8.383, -19.401, 24.918], [3.458, -23.918, 24.918], [6.21, -23.165, 24.918], [1.72, -14.885, 24.918], [-0.453, -18.648, 24.918], [1.212, -19.778, 24.918], [3.386, -16.014, 24.918], [1.792, -22.788, 24.918], [3.965, -19.025, 24.918], [6.717, -18.272, 24.918], [5.124, -25.047, 24.918], [4.544, -22.036, 24.918], [7.297, -21.283, 24.918], [2.806, -13.003, 24.918], [0.633, -16.767, 24.918], [2.806, -13.003, 27.03], [0.633, -16.767, 27.03], [3.386, -16.014, 27.03], [1.213, -19.778, 27.03], [3.965, -19.025, 27.03], [6.717, -18.272, 27.03], [1.792, -22.788, 27.03], [4.544, -22.036, 27.03], [7.297, -21.283, 27.03], [5.124, -25.047, 27.03], [0.126, -21.659, 27.03], [2.299, -17.896, 27.03], [5.051, -17.143, 27.03], [2.878, -20.907, 27.03], [5.631, -20.154, 27.03], [8.383, -19.401, 27.03], [3.458, -23.918, 27.03], [6.21, -23.165, 27.03], [1.72, -14.885, 27.03], [-0.453, -18.648, 27.03]]}, "structure_relaxed_by_DFT": {"cell_angstrom": [[-4.346, -7.527, 0.0], [7.243, -7.527, 0.0], [0.0, 0.0, 32.53]], "elements": ["Re", "Re", "Re", "Re", "Re", "Re", "Re", "Re", "Re", "Re", "Re", "Re", "B", "B", "B", "B", "B", "B", "B", "B", "B", "B", "B", "B", "B", "B", "B", "B", "B", "B", "B", "B", "B", "B", "B", "B", "Re", "Re", "Re", "Re", "Re", "Re", "Re", "Re", "Re", "Re", "Re", "Re", "B", "B", "B", "B", "B", "B", "B", "B", "B", "B", "B", "B", "B", "B", "B", "B", "B", "B", "B", "B", "B", "B", "B", "B", "Re", "Re", "Re", "Re", "Re", "Re", "Re", "Re", "Re", "Re", "Re", "Re", "B", "B", "B", "B", "B", "B", "B", "B", "B", "B", "B", "B", "B", "B", "B", "B", "B", "B", "B", "B", "B", "B", "B", "B", "Re", "Re", "Re", "Re", "Re", "Re", "Re", "Re", "Re", "Re", "Re", "Re", "B", "B", "B", "B", "B", "B", "B", "B", "B", "B", "B", "B", "B", "B", "B", "B", "B", "B", "B", "B", "B", "B", "B", "B", "Ti", "Ti", "Ti", "Ti", "Ti", "Ti", "Ti", "Ti", "Ti", "Ti", "N", "N", "N", "N", "N", "N", "N", "N", "N", "N", "Ti", "Ti", "Ti", "Ti", "Ti", "Ti", "Ti", "Ti", "Ti", "Ti", "N", "N", "N", "N", "N", "N", "N", "N", "N", "N", "Ti", "Ti", "Ti", "Ti", "Ti", "Ti", "Ti", "Ti", "Ti", "Ti", "N", "N", "N", "N", "N", "N", "N", "N", "N", "N", "Ti", "Ti", "Ti", "Ti", "Ti", "Ti", "Ti", "Ti", "Ti", "Ti", "N", "N", "N", "N", "N", "N", "N", "N", "N", "N"], "positions_angstrom": [[5.657, -8.5, 18.266], [4.469, -10.788, 18.151], [0.138, -3.457, 18.276], [2.912, -13.286, 18.378], [-1.492, -5.706, 18.315], [1.5, -6.011, 18.317], [-3.076, -8.359, 18.365], [-0.227, -8.245, 18.304], [2.817, -8.447, 18.14], [3.066, -3.37, 18.362], [1.578, -10.765, 18.267], [4.359, -5.962, 18.382], [4.291, -9.182, 16.734], [2.926, -11.684, 16.826], [-1.385, -4.166, 16.791], [5.808, -6.706, 16.887], [-2.925, -6.667, 16.888], [-0.038, -6.651, 16.842], [-0.027, -1.714, 16.858], [-1.526, -9.212, 16.882], [1.333, -9.168, 16.786], [1.577, -4.25, 16.878], [0.074, -11.733, 16.887], [2.922, -6.722, 16.824], [5.79, -8.362, 16.109], [4.36, -10.883, 16.047], [0.062, -3.361, 16.11], [2.89, -13.369, 16.152], [-1.466, -5.846, 16.117], [1.46, -5.875, 16.121], [-2.937, -8.356, 16.154], [-0.072, -8.344, 16.119], [2.863, -8.358, 16.038], [2.941, -3.356, 16.153], [1.451, -10.871, 16.108], [4.366, -5.87, 16.153], [4.341, -9.191, 14.564], [2.897, -11.709, 14.595], [-1.432, -4.182, 14.588], [5.799, -6.691, 14.625], [-2.906, -6.689, 14.633], [-0.009, -6.683, 14.616], [-0.006, -1.678, 14.612], [-1.474, -9.206, 14.631], [1.413, -9.196, 14.595], [1.48, -4.195, 14.627], [0.012, -11.723, 14.628], [2.908, -6.685, 14.598], [5.798, -8.363, 13.101], [4.349, -10.875, 13.097], [0.009, -3.347, 13.108], [2.9, -13.384, 13.111], [-1.451, -5.856, 13.107], [1.448, -5.856, 13.108], [-2.903, -8.365, 13.117], [-0.018, -8.361, 13.11], [2.887, -8.363, 13.097], [2.904, -3.348, 13.117], [1.446, -10.875, 13.106], [4.354, -5.858, 13.106], [4.343, -9.199, 12.36], [2.897, -11.71, 12.375], [-1.445, -4.181, 12.372], [5.798, -6.691, 12.386], [-2.898, -6.693, 12.391], [-0.003, -6.69, 12.384], [0.0, -1.674, 12.383], [-1.456, -9.202, 12.392], [1.44, -9.199, 12.377], [1.454, -4.183, 12.39], [0.001, -11.712, 12.388], [2.898, -6.69, 12.375], [5.794, -8.364, 10.878], [4.346, -10.873, 10.878], [0.0, -3.346, 10.878], [2.897, -13.382, 10.878], [-1.449, -5.855, 10.878], [1.449, -5.855, 10.878], [-2.897, -8.364, 10.878], [0.0, -8.364, 10.878], [2.897, -8.364, 10.878], [2.897, -3.346, 10.878], [1.449, -10.873, 10.878], [4.346, -5.855, 10.878], [4.346, -9.2, 9.368], [2.898, -11.709, 9.368], [-1.448, -4.182, 9.368], [5.795, -6.691, 9.368], [-2.897, -6.691, 9.368], [0.0, -6.691, 9.368], [0.0, -1.673, 9.368], [-1.448, -9.2, 9.368], [1.449, -9.2, 9.368], [1.449, -4.182, 9.368], [0.0, -11.709, 9.368], [2.898, -6.691, 9.368], [5.795, -8.364, 8.676], [4.346, -10.873, 8.676], [0.0, -3.346, 8.676], [2.898, -13.382, 8.676], [-1.448, -5.855, 8.676], [1.449, -5.855, 8.676], [-2.897, -8.364, 8.676], [0.0, -8.364, 8.676], [2.898, -8.364, 8.676], [2.898, -3.346, 8.676], [1.449, -10.873, 8.676], [4.346, -5.855, 8.676], [4.347, -9.201, 7.167], [2.898, -11.71, 7.167], [-1.448, -4.182, 7.167], [5.795, -6.692, 7.167], [-2.896, -6.692, 7.167], [0.001, -6.692, 7.167], [0.001, -1.673, 7.167], [-1.448, -9.201, 7.167], [1.45, -9.201, 7.167], [1.45, -4.182, 7.167], [0.001, -11.71, 7.167], [2.898, -6.692, 7.167], [4.347, -7.528, 5.5], [2.898, -10.037, 5.5], [-1.448, -2.51, 5.5], [1.45, -12.546, 5.5], [-2.896, -5.019, 5.5], [0.001, -5.019, 5.5], [-4.345, -7.528, 5.5], [-1.448, -7.528, 5.5], [1.45, -7.528, 5.5], [1.45, -2.51, 5.5], [0.001, -10.037, 5.5], [2.898, -5.019, 5.5], [2.898, -8.364, 5.547], [1.45, -10.874, 5.547], [4.347, -10.874, 5.547], [4.347, -5.856, 5.547], [2.898, -13.383, 5.547], [-1.448, -5.856, 5.547], [5.796, -8.364, 5.547], [-2.896, -8.364, 5.547], [0.001, -8.364, 5.547], [0.001, -3.346, 5.547], [2.898, -3.346, 5.547], [1.45, -5.856, 5.547], [0.189, -21.717, 20.587], [2.234, -17.784, 20.593], [5.081, -17.121, 20.59], [2.881, -20.903, 20.597], [5.558, -20.082, 20.564], [8.297, -19.466, 20.541], [3.6, -23.938, 20.601], [6.328, -22.978, 20.576], [1.794, -14.802, 20.538], [-0.562, -18.827, 20.571], [1.192, -19.87, 20.572], [3.451, -15.981, 20.597], [1.902, -22.848, 20.628], [3.866, -18.95, 20.643], [6.665, -18.297, 20.595], [5.114, -25.146, 20.526], [4.569, -21.945, 20.58], [7.288, -21.221, 20.586], [2.823, -13.055, 20.581], [0.661, -16.661, 20.535], [2.811, -13.01, 22.733], [0.632, -16.74, 22.711], [3.41, -15.985, 22.734], [1.2, -19.797, 22.712], [3.94, -18.994, 22.729], [6.708, -18.277, 22.73], [1.83, -22.8, 22.724], [4.568, -21.996, 22.726], [7.302, -21.254, 22.737], [5.135, -25.061, 22.697], [0.144, -21.664, 22.698], [2.284, -17.875, 22.695], [5.059, -17.131, 22.703], [2.885, -20.896, 22.703], [5.623, -20.129, 22.693], [8.386, -19.4, 22.688], [3.487, -23.916, 22.705], [6.215, -23.15, 22.685], [1.727, -14.869, 22.687], [-0.444, -18.645, 22.684], [0.131, -21.65, 24.838], [2.304, -17.886, 24.838], [5.056, -17.134, 24.838], [2.883, -20.897, 24.838], [5.636, -20.144, 24.838], [8.388, -19.392, 24.838], [3.463, -23.908, 24.838], [6.215, -23.155, 24.838], [1.724, -14.875, 24.838], [-0.449, -18.639, 24.838], [1.217, -19.768, 24.838], [3.39, -16.004, 24.838], [1.797, -22.779, 24.838], [3.97, -19.015, 24.838], [6.722, -18.263, 24.838], [5.128, -25.037, 24.838], [4.549, -22.026, 24.838], [7.301, -21.274, 24.838], [2.811, -12.994, 24.838], [0.638, -16.757, 24.838], [2.811, -12.994, 26.951], [0.638, -16.757, 26.951], [3.39, -16.004, 26.951], [1.217, -19.768, 26.951], [3.97, -19.015, 26.951], [6.722, -18.263, 26.951], [1.797, -22.779, 26.951], [4.549, -22.026, 26.951], [7.302, -21.273, 26.951], [5.128, -25.037, 26.951], [0.131, -21.65, 26.951], [2.304, -17.886, 26.951], [5.056, -17.134, 26.951], [2.883, -20.897, 26.951], [5.636, -20.144, 26.951], [8.388, -19.392, 26.951], [3.463, -23.908, 26.951], [6.215, -23.155, 26.951], [1.724, -14.875, 26.951], [-0.449, -18.639, 26.951]]}, "run_times": ["search of a film's placings with PET-MAD (224 atoms): 232 s on 16 vCPUs (AMD EPYC).", "r²SCAN+rVV10 relaxation of a slab, 5 runs (80 to 224 atoms): 37 to 525 s each on 16 vCPUs (AMD EPYC)."]}